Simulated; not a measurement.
{"formula": "K2Pa2USe6", "space_group": "C2/m", "property": "plasma frequency and Fermi velocity", "method": {"name": "r²SCAN+rVV10", "program": "The DFT code and BoltzTraP2 26.3.1", "known_error": "In our tests on 28 metals, its plasma frequencies missed the measured ones by 13% in the median and were mostly too high, most of all in the magnets Fe and FeSn, at 1.7 and 2.6 times the measured."}, "notes": ["BoltzTraP2 interpolated the bands from 475 irreducible k-points. The sums over the Fermi surface are at 300 K, without spin–orbit coupling. The plasma frequency is Drude's, unscreened. All electrons are taken to have one mean free path λ, which isn't calculated. Correlations that make electrons heavier are left out.", "In reality an actinide's 5f bands are much changed by spin–orbit coupling and by correlation, which are left out, so these figures are only a rough guide wherever those bands reach the Fermi level.", "These are the figures of the magnetic order that is given, and can change much with that order.", "The remaining notes are on the crystal's structure and ground state.", "Few compounds of Pa have been made, so a missing competing phase is likelier than usual.", "A partly filled 5f shell has several states in r²SCAN, and a calculation can end in one that is up to 0.1 eV per atom above the lowest, with another gap and another ranking of the magnetic orders.", "The ground state's moments on protactinium and uranium are the spins alone, without the orbital moments that spin–orbit coupling brings. The real moments on protactinium and uranium, and their order, may be quite different, or they may vanish.", "r²SCAN puts the filled 5f levels of protactinium and uranium too high and the empty ones too low, which can close a gap, and then makes its magnetic order unreliable.", "r²SCAN+rVV10 can give a metal moments that are too large, or that the real one lacks, and can choose the wrong order."], "caution": "Some of these results are doubtful; see the notes after them.", "values": {"plasma_frequency_eV": 0.46, "rms_fermi_velocity_1e5_m_per_s": 1.19, "resistivity_times_mean_free_path_1e-16_ohm_m2": 319, "lowest_plasma_frequency_eV": 0.38, "highest_plasma_frequency_eV": 0.55, "resistivity_times_mean_free_path_along_best_axis_1e-16_ohm_m2": 225, "resistivity_times_mean_free_path_along_worst_axis_1e-16_ohm_m2": 514, "spin_polarisation_of_current_percent": 100}, "structure": {"cell": {"a": 7.295, "b": 12.589, "c": 8.081, "beta": 107.1}, "sites": [["K", "4g", 0, 0.1674, 0], ["Pa", "4h", 0, 0.3379, 0.5], ["U", "2c", 0, 0, 0.5], ["Se", "4i", 0.264, 0, 0.2853], ["Se", "8j", 0.2354, 0.1706, 0.7074]], "relaxed_in": "r²SCAN+rVV10", "starting_structure": "a calculated one from the Alexandria database"}, "ground_state": {"method": "r²SCAN+rVV10", "program": "dft", "energy_above_hull_meV_per_atom": 51, "magnetic_order": "ferromagnetic", "kind_of_order_is_decided_in_this_method": false}, "notes_on_the_results": {"notes": ["The plasma frequency is 0.55 eV along b, 0.44 at 6° from the normal to the bc plane and 0.38 at 6° from c, with a root mean square of 0.46.", "The resistivity times λ is 225 × 10⁻¹⁶ Ω m² along b, 332 at 15° from the normal to the bc plane and 514 at 15° from c, with a harmonic mean of 319.", "The mean plasma frequency is 0.46 eV for the majority spin and 0.00 eV for the minority spin, which add in squares. In these sums the two spins have 0.19 and 0.00 states per eV and atom. With one relaxation time, the current's spin polarisation is 100%, in favour of the majority spin.", "In this method it has few carriers, whose number rests on a slight overlap of the bands, so these figures are only rough.", "The remaining notes are on the crystal's structure and ground state.", "The magnetic order is undecided, since the lowest states are too close to rank with confidence.", "Spin–orbit coupling takes the ground state's density of states at the Fermi level from 0.23 to 0.41 per eV per atom."]}, "run_times": {"this_property": ["r²SCAN+rVV10 single point with band energies, 5 runs (11 atoms, 294 k-points, spin-polarised): from 4.8 min (bands at 320 k-points) to 8.2 min (bands at 475 k-points) on 16 vCPUs, summing to 31 min.", "BoltzTraP2, band interpolation and Boltzmann transport, 3 runs (11 atoms): from 3 s (9 bands, 72 irreducible k-points) to 4 s (9 bands, 475 irreducible k-points) on 4 vCPUs (AMD EPYC), summing to 10 s.", "Together these used 8.3 vCPU-hours."]}}